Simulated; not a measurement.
{"formula": "Mg4CdSe5", "space_group": "P3m1", "property": "lattice thermal conductivity", "of": {"temperature_K": 600}, "method": {"name": "the phonons' Boltzmann equation with three-phonon, four-phonon and isotope scattering, and wave-like tunnelling between branches, on forces from r²SCAN+rVV10", "program": "The DFT code, phono3py 4.13 and FourPhonon 1.3, with our own scripts for the force constants", "known_error": "In our tests near 300 K, some in PBEsol, crystals that were too anharmonic for this method or had imaginary modes came out at 0.3 to 4 times the measured value."}, "notes": ["Mg and Cd are ordered here on sites with like surroundings, over which a real sample may mix them at random. The conductivity is the ordered model's. Scattering by disorder is left out, so the disordered alloy's may be several times lower, above all where it mixes unlike masses.", "This cell is nearly made up of copies of a smaller one, whose branches it folds together, so tunnelling's share isn't settled. In our test, on structures that a learned potential relaxed and with its forces, practically pure MgO, Si and AlN in cells of 16 to 64 atoms got 11 to 25% less conductivity than in their own cells, and up to 22% of it counted as tunnelling, against under 1%.", "An element's sites are numbered in the order in which the structure lists them.", "Wavevectors q are in the reciprocal axes of the conventional cell.", "The remaining notes are on the crystal's structure and ground state.", "The gap in r²SCAN+rVV10 is typically 20 to 30% too narrow, by our tests."], "caution": "Some of these results are doubtful; see the notes after them.", "structure": {"cell": {"a": 4.232, "c": 34.205}, "sites": [["Mg", "1a", 0, 0, 0], ["Mg", "1a", 0, 0, 0.1974], ["Mg", "1a", 0, 0, 0.395], ["Mg", "1a", 0, 0, 0.5926], ["Mg", "1a", 0, 0, 0.7964], ["Mg", "1b", "1/3", "2/3", 0.0986], ["Mg", "1b", "1/3", "2/3", 0.2962], ["Mg", "1b", "1/3", "2/3", 0.4938], ["Cd", "1b", "1/3", "2/3", 0.6932], ["Cd", "1b", "1/3", "2/3", 0.8968], ["Se", "1a", 0, 0, 0.1222], ["Se", "1a", 0, 0, 0.3198], ["Se", "1a", 0, 0, 0.5174], ["Se", "1a", 0, 0, 0.7212], ["Se", "1a", 0, 0, 0.9248], ["Se", "1b", "1/3", "2/3", 0.0234], ["Se", "1b", "1/3", "2/3", 0.221], ["Se", "1b", "1/3", "2/3", 0.4186], ["Se", "1b", "1/3", "2/3", 0.6158], ["Se", "1b", "1/3", "2/3", 0.8194]], "relaxed_in": "r²SCAN+rVV10", "starting_structure": "a calculated one from the Alexandria database"}, "values": {"conductivity_W_per_m_K": null}, "ground_state": {"method": "r²SCAN+rVV10", "program": "dft", "energy_above_hull_meV_per_atom": 17, "magnetic_order": "none"}, "notes_on_the_results": {"notes": ["The conductivity isn't settled, since in displacements as large as thermal motion's at 600 K the cubic forces are 31.6% of the harmonic ones, and we trust force constants of the lattice at rest only up to 30%. Its phonons' widths are on average 3.0% of their frequencies. The fitted force constants give no imaginary phonon.", "The solution itself came to 3.46 W/(m K), as a mean over directions. That and the figures below may be far off, and count as no values. In our tests, crystals that were too anharmonic mostly came out at 0.4 to 0.9 times their measured conductivities, but CuI at 4 times. The force constants were fitted to the forces in 70 randomly displaced supercells, with Born charges found by perturbation theory with r²SCAN.", "By direction, the solution came to 4.28 W/(m K) in the plane of a and b, and 1.83 along c.", "The heat capacity is 1.53 MJ/(m³ K). In displacements as large as classical thermal motion's, the cubic forces are 32% of the harmonic ones. The strongest bonds set that figure, which says little of a loosely held atom. Over all the modes, most of which carry little heat, the phonons' widths are on average 3.0% of their frequencies, and would be 1.4% without four-phonon scattering. Four-phonon collisions make 29% of the scattering of those that carry the heat.", "Half of the heat is carried by phonons below 56 cm⁻¹, and nine tenths below 100, in a spectrum that reaches 337 and whose widest gap runs from 198 to 264. Half is carried by free paths of over 19 nm, in modes that hold 3.0% of the heat capacity. Half is carried by phonons that are faster than 1.8 km/s, and half by those that live longer than 10.0 ps. These medians follow whichever modes still carry the heat, so more scattering can raise them. Those figures are of the mean over directions. In the worst one, half of the heat is carried by modes that hold 0.09% of the heat capacity, and the carriers' velocities have a median component that way of 1.9 km/s, and their lifetimes a median of 41 ps. In the best, those are 2.6%, 1.5 km/s and 9.0 ps.", "By frequency, in steps of 20 cm⁻¹ from zero, the shares of the heat are 17, 19, 18, 21, 15, 5 and 3%, with 3% above 140. By branch, counted from the lowest at each wavevector, the first 6 carry 8, 8, 4, 4, 7 and 5%, and the other 54 together 64%.", "These are the 8 modes with the largest shares of the heat on this mesh of 363 wavevectors, each with its number of equivalent wavevectors, its frequency, speed and lifetime, and their joint share: branch 5 at q = (0, 0, 1/3), ×2, 15 cm⁻¹, 4.5 km/s, 220 ps, 4.0%; branch 2 at q = (1/11, 0, 0), ×6, 17 cm⁻¹, 2.0 km/s, 72 ps, 2.7%; branch 8 at q = (1/11, 0, 0), ×6, 36 cm⁻¹, 3.5 km/s, 23 ps, 2.6%; branch 1 at q = (1/11, 0, 0), ×6, 16 cm⁻¹, 1.7 km/s, 88 ps, 2.4%; branch 9 at q = (1/11, 0, 1/3), ×6, 40 cm⁻¹, 3.2 km/s, 23 ps, 2.0%; branch 2 at q = (0, 1/11, 1/3), ×6, 17 cm⁻¹, 1.6 km/s, 69 ps, 1.5%; branch 1 at q = (0, 1/11, 1/3), ×6, 16 cm⁻¹, 1.9 km/s, 51 ps, 1.4%; branch 1 at q = (1/11, 0, 1/3), ×6, 16 cm⁻¹, 1.8 km/s, 52 ps, 1.3%. The modes nearest Γ also stand for the longer waves that the mesh misses, so their shares, and those of the lowest frequencies, depend on the mesh. The four-phonon rates are sampled at random, so the lifetime and share of a mode that is scattered mostly that way can be far off.", "It would be 50% higher without four-phonon scattering, 2% higher with one isotope of each element, and 2% lower by relaxation times, which treat every collision as resisting the flow. Tunnelling between modes gives 5% of it, or 0.19 W/(m K), which is left out of the shares of the heat above. Our own correction for the longest sound waves, which phono3py's mesh samples poorly, gives 5% of the conductivity. In grains of 100 nm, whose walls scatter every phonon, it is 2.57 W/(m K), or 74% as much. Of the heat in those grains, tunnelling aside, half is carried below 66 cm⁻¹ and nine tenths below 110, and the lowest three branches carry 13%. With the bulk crystal's tunnelling, the conductivity within such a grain is 3.34 W/(m K) along a, 3.34 along b and 1.03 along c. Tunnelling isn't calculated again for the mean values without four-phonon scattering, with one isotope of each element and in grains, but is held at 0.19 W/(m K).", "By the fitted force constants, the lowest optical mode at Γ is 18 cm⁻¹, moving the atoms mostly perpendicular to c, with 64% of its kinetic energy on Se (14% on Se2 and 10% on Se8), 21% on Cd (11% on Cd1 and 10% on Cd2) and 15% on Mg; and the lowest mode of the waves that double the cell, at A, is 9 cm⁻¹, moving the atoms mostly perpendicular to c, with 57% of its kinetic energy on Se (12% on Se10 and 12% on Se5), 32% on Cd (17% on Cd2 and 16% on Cd1) and 11% on Mg. Under 40 cm⁻¹ the fit can be off by tens of cm⁻¹, and can hide a weak instability.", "In its harmonic spectrum, by frozen waves, a mode at Γ or on the zone's boundary is too soft, beside the calculation's noise, to be sure of its frequency or that it's real."]}, "run_times": {"this_property": ["Drawing of randomly displaced supercells: 2 s on 4 vCPUs (Intel Xeon).", "r²SCAN+rVV10 single point, 74 runs: from 28 s (60 atoms, 8 k-points) to 91 s (60 atoms, 9 k-points) on 16 vCPUs (AMD EPYC), summing to 60 min.", "r²SCAN DFPT permittivity and Born charges with their ground state (20 atoms, 49 k-points, further k-points of its own for the field's response): 2.6 min on 16 vCPUs (AMD EPYC).", "phono3py and FourPhonon, phonon Boltzmann transport with three-phonon scattering and randomly sampled four-phonon processes, after a fit of force constants to given forces (20 atoms, 363 three-phonon q-points): 6.0 min on 16 vCPUs (Intel Xeon).", "Together these used 18 vCPU-hours."]}}